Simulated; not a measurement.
{"formula": "In2AlAs3", "space_group": "I-4m2", "property": "self-trapping of a carrier as a small polaron", "of": {"carrier": "hole"}, "method": {"name": "r²SCAN+rVV10 supercell at one k-point, searched from several distortions in PBEsol, with the carrier's self-interaction avoided by taking its energy from an orbital of the distorted, neutral cell and its forces from a run with a twentieth of it", "program": "VASP 6.6.1, with our DFT code for the permittivities", "known_error": "In 34 cases in oxides and halides, of which only three were free holes, it agreed with measurement on whether a carrier traps itself."}, "notes": ["A starting distortion around a single atom was calculated for As and In, and for no other element."], "caution": "The crystal's structure or ground state is in some doubt; see the notes after the results.", "structure": {"cell": {"a": 4.196, "c": 17.837}, "sites": [["In", "4e", 0, 0, 0.3374], ["Al", "2a", 0, 0, 0], ["As", "2c", 0, 0.5, 0.25], ["As", "4f", 0, 0.5, 0.5742]], "relaxed_in": "r²SCAN+rVV10", "starting_structure": "a calculated one, made by putting other elements into a structure from the Materials Project or the Crystallography Open Database and relaxing it with the learned potential PET-OMat"}, "values": {"trapping_energy_eV": 0.0}, "ground_state": {"method": "r²SCAN+rVV10", "program": "our DFT code", "energy_above_hull_meV_per_atom": 13, "magnetic_order": "none"}, "notes_on_the_results": {"notes": ["The supercell has 54 atoms, and its images lie 12.6 Å apart. In that cell, at one mean-value k-point, away from Γ, VASP relaxed three starting distortions with PBEsol, in which none bound the hole, and then the likeliest of them with r²SCAN+rVV10. In r²SCAN+rVV10, at that k-point, the undistorted cell's highest filled orbital is 78% on As and 20% on In, counting only what lies within spheres about the atoms.", "No self-trapped hole was found. From the likeliest starting structure it spread too far to count as localised in both functionals, even when the forces that it exerts on the atoms were artificially increased. So the trapping energy is given as 0. A large polaron, wider than the cell, isn't ruled out.", "The remaining notes are on the crystal's structure and ground state.", "At its size, the gap in r²SCAN+rVV10 is typically 20 to 40% too narrow, by our tests, and can be under half the real one."]}, "run_times": {"this_property": ["Our DFT code, r²SCAN single point, 2 runs (6 atoms): 9 s (243 k-points) and 10 s (64 k-points) on 4 vCPUs (AMD EPYC).", "Our DFT code, r²SCAN single point with band energies, 2 runs (6 atoms, 144 k-points): 7 s (bands at 3 k-points) and 16 s (bands at 87 k-points) on 4 vCPUs (AMD EPYC).", "Our DFT code, r²SCAN DFPT Γ-point phonons, permittivity and Born charges with their ground state (6 atoms, 144 k-points, 576-point k-mesh for the density and further k-points of its own for the field's response): 3.1 min on 4 vCPUs (Intel Xeon 6975P-C).", "pydefect, finite-size charge corrections: 3 s on 4 vCPUs (AMD EPYC)."]}}